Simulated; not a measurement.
{"formula": "Au3InAl", "space_group": "P2_1/m", "property": "Mössbauer parameters", "of": {"nucleus": "197Au"}, "method": {"name": "r²SCAN", "program": "dft", "known_error": "Those of linear gold(I) were 11 to 38% too small, and those of square-planar gold(III) up to 1.9 mm/s off, most of all where the measured one is near zero."}, "notes": ["Spin–orbit coupling is left out, which can move the gradients at and beside Au and In. In our tests it moved some heavy elements' by next to nothing, and Bi's in Bi₂Se₃ by over half.", "The line was fitted to shifts from −1.47 to +2.45 mm/s, so one outside that range may be further off."], "values": {"sites": {"Au1": {"isomer_shift_mm_per_s": null, "quadrupole_splitting_mm_per_s": 0.66, "Vzz_1e21_V_per_m2": 5.89, "asymmetry": 0.62, "Vzz_axis": "towards a neighbouring In"}, "Au2": {"isomer_shift_mm_per_s": null, "quadrupole_splitting_mm_per_s": 1.01, "Vzz_1e21_V_per_m2": 9.11, "asymmetry": 0.51, "Vzz_axis": "along a"}, "Au3": {"isomer_shift_mm_per_s": null, "quadrupole_splitting_mm_per_s": 1.25, "Vzz_1e21_V_per_m2": 11.8, "asymmetry": 0.04, "Vzz_axis": "at 60° to its shortest bond (to Al)"}}}, "structure": {"cell": {"a": 5.4, "b": 4.358, "c": 8.08, "beta": 90.77}, "sites": [["Au", "2e", 0.0521, 0.25, 0.2226], ["Au", "2e", 0.1569, 0.25, 0.5783], ["Au", "2e", 0.6584, 0.25, 0.9446], ["In", "2e", 0.5369, 0.25, 0.3392], ["Al", "2e", 0.1628, 0.25, 0.9023]], "relaxed_in": "r²SCAN", "starting_structure": "a calculated one from the Alexandria database"}, "ground_state": {"method": "r²SCAN", "program": "dft", "energy_above_hull_meV_per_atom": 48, "magnetic_order": "none"}, "notes_on_the_results": {"notes": ["The parameters are for atoms at rest. Velocities are for the γ ray of 77.3 keV. The splitting has the sign of eQVzz, for the ground level's tabulated quadrupole moment Q of +547 mb (Stone, IAEA, INDC(NDS)-0833, 2021). A site's number counts its element's sites in the structure's order.", "At Au1 the isomer shift comes out as +2.43 mm/s.", "At Au2 the isomer shift comes out as +2.40 mm/s.", "At Au3 the isomer shift comes out as +2.61 mm/s.", "By Löwdin's projections in the DFT code, Au1's d orbitals hold 9.65 electrons, and dxy + dx²−y² − (dxz + dyz)/2 − dz² is +0.01, with z along the axis of Vzz; Au2's d orbitals hold 9.68 electrons, and dxy + dx²−y² − (dxz + dyz)/2 − dz² is −0.03, with z along the axis of Vzz; Au3's d orbitals hold 9.65 electrons, and dxy + dx²−y² − (dxz + dyz)/2 − dz² is −0.06, with z along the axis of Vzz. These counts move charge from anions to cations, so they compare only between sites with like neighbours, and to about 0.03 electron. A positive imbalance makes Vzz more positive, but uneven p orbitals, which aren't counted, often outweigh it.", "The isomer shift is against a source in Pt, from the density at the nucleus by a straight line that is fitted to the measured shifts of 12 sites. It misses those by nearly a fifth of their range, so the shift isn't given as a value."]}, "run_times": {"this_property": ["r²SCAN single point with electric field gradients (10 atoms, 2,002 k-points): 55 s on 16 vCPUs (Intel Xeon).", "r²SCAN single point with electric field gradients on a coarser k-mesh as a check (10 atoms, 972 k-points): 2.6 min on 4 vCPUs (Intel Xeon).", "r²SCAN single point (10 atoms, 480 k-points): 15 s on 16 vCPUs (AMD EPYC).", "Together these used 29 vCPU-minutes."]}}